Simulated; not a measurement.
{"formula": "BaSr6Mg2", "space_group": "C2/m", "property": "Bader charges", "method": {"name": "r²SCAN, with Bader's analysis of the density", "program": "our DFT code", "known_error": "In our tests on over 100 crystals, our DFT code's and VASP's mean charges of an element differed by 0.01 e in the median, and by about 0.3 e at most, in perchlorates, where our DFT code's match a calculation with all the electrons."}, "notes": ["Sites are numbered by element in the order of the structure's list, and are given only where an element's atoms differ by 0.05 e or more.", "A Bader charge is not an oxidation state: in a salt it's usually smaller, and in an alloy it also counts how the atoms share the space.", "Our own script averages the atoms' charges, and gives any maximum of the density on a bond between two like atoms of a non-metal or metalloid to those atoms.", "Electrons between the atoms, as in an electride, count as an atom's unless the density has a maximum there."], "caution": "The crystal's structure or ground state is in some doubt; see the notes after the results.", "structure": {"cell": {"a": 15.016, "b": 4.31, "c": 14.682, "beta": 110.9}, "sites": [["Ba", "2a", 0, 0, 0], ["Sr", "4i", 0.03, 0, 0.3231], ["Sr", "4i", 0.3064, 0, 0.128], ["Sr", "4i", 0.3248, 0, 0.4149], ["Mg", "4i", 0.3373, 0, 0.7809]], "relaxed_in": "r²SCAN", "starting_structure": "a calculated one from the Alexandria database"}, "values": {"mean_charges_e": {"Ba": 0.82, "Sr": 0.53, "Mg": -2.0}, "charges_of_unlike_sites_e": {"Sr1": 0.48, "Sr2": 0.43, "Sr3": 0.68}, "mean_basin_volumes_Å3": {"Ba": 42.8, "Sr": 43.2, "Mg": 70.8}}, "ground_state": {"method": "r²SCAN", "program": "our DFT code", "energy_above_hull_meV_per_atom": 44, "magnetic_order": "none", "kind_of_order_is_decided_in_this_method": false}, "notes_on_the_results": {"notes": ["The remaining notes are on the crystal's structure and ground state.", "No moments are counted, by the atomic spheres and the net moment, but the run that gives the ground state's energy is spin-polarised, which the real crystal may not be. Its spin density's absolute value adds up to 0.31 μB per atom. Other results here may be for a state without spin. A rougher run with a net moment of 1 μB held in the primitive cell lay 8.8 meV per atom lower, so a state with moments probably lies lower."]}, "run_times": {"this_property": ["Our DFT code, r²SCAN single point with Bader charges (9 atoms, 225 k-points, spin-polarised): 2.8 min on 16 vCPUs (AMD EPYC)."]}}